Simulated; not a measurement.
{"formula": "HfAgZn", "space_group": "P-6m2", "property": "relaxed structure and formation energy", "method": {"name": "r²SCAN", "program": "dft", "known_error": "On alloys and other crystals with few anions or none in our tests, it missed measured formation enthalpies by 0.05 eV per atom and volumes by 1.5% on average. Its competing phases and elements may have used any of our builds. Put on one zero, their energies agreed within 0.13 meV per atom in nine of ten, but about one magnetic run in fifty ended in another state."}, "notes": ["A learned potential took the relaxation's first steps, and DFT finished it. No distortion of lower symmetry was looked for, except any that an order of spins or orbitals brings, so the crystal may be unstable against one.", "The values with spin–orbit coupling rest on a further run, with no atom moved. All the others leave it out.", "The hull is built from a list of measured and predicted phases of these elements, in the same method. Most of those were relaxed by a learned potential and then loosely by DFT, which in a few left the potential's cell as it was.", "In our tests the cohesive energies of 22 transition metals missed by 0.4 eV per atom on average, and a compound carries its elements' errors in proportion.", "The states at the Fermi level are averaged over about 0.1 eV.", "The formation energy is relative to hcp Hf, fcc Ag and hcp Zn.", "Our list of phases has no other structure of this formula, so none was compared."], "values": {"formation_energy_eV_per_atom": -0.09, "energy_above_hull_meV_per_atom": 91, "cohesive_energy_eV_per_atom": 3.66, "band_gap_eV": 0.0, "states_at_fermi_level_per_eV_per_atom": 0.53, "unenhanced_sommerfeld_coefficient_mJ_per_K2_per_mol_of_atoms": 1.26, "density_g_per_cm3": 11.17, "volume_Å3_per_atom": 17.43, "magnetic_order": "none", "formation_energy_with_spin_orbit_eV_per_atom": -0.088, "band_gap_with_spin_orbit_eV": 0.0, "states_at_fermi_level_with_spin_orbit_per_eV_per_atom": 0.53, "dimensions_of_bonding": 3, "is_polar": false, "nearest_neighbours_Å": {"Ag–Zn": 2.63, "Hf–Hf": 2.91}, "neighbours": {"Hf": "2 Hf at 2.91 Å, 6 Ag at 3.00 Å and 6 Zn at 3.00 Å", "Ag": "3 Zn at 2.63 Å, 2 Ag at 2.91 Å and 6 Hf at 3.00 Å", "Zn": "3 Ag at 2.63 Å, 2 Zn at 2.91 Å and 6 Hf at 3.00 Å"}, "lowest_mixture_of_other_formulas": [{"formula": "HfZn2", "space_group": "Fd-3m", "share_of_atoms": 0.5, "formation_energy_eV_per_atom": -0.288, "structure_is_from": "the Materials Project"}, {"formula": "HfAg", "space_group": "P4/nmm", "share_of_atoms": 0.333, "formation_energy_eV_per_atom": -0.11, "structure_is_from": "the Materials Project"}, {"formula": "Ag", "share_of_atoms": 0.167}], "energy_above_that_mixture_meV_per_atom": 91}, "structure": {"cell": {"a": 4.553, "c": 2.912}, "sites": [["Hf", "1a", 0, 0, 0], ["Ag", "1d", "1/3", "2/3", 0.5], ["Zn", "1f", "2/3", "1/3", 0.5]], "relaxed_in": "r²SCAN", "before_relaxation": {"source": "a calculated one from the Alexandria database", "space_group": "P-6m2", "cell": {"a": 4.618, "c": 2.888}, "sites": [["Hf", "1a", 0, 0, 0], ["Ag", "1d", "1/3", "2/3", 0.5], ["Zn", "1f", "2/3", "1/3", 0.5]]}}, "notes_on_the_results": {"notes": ["No lower state came from starting with parallel or opposed spins."]}, "run_times": {"relaxation_and_ground_state": ["The learned potential PET-MAD, first guess at the structure, which DFT may not use (3 atoms): 10 s on 4 vCPUs (AMD EPYC).", "r²SCAN single point, 8 runs: from 6 s (3 atoms, 768 k-points, light settings) to 32 s (6 atoms, 384 k-points, spin-polarised, light settings) on 4 vCPUs (Intel Xeon), summing to 2.3 min.", "r²SCAN relaxation (3 atoms, 832 k-points, 6 steps): 18 s on 4 vCPUs (Intel Xeon).", "r²SCAN relaxation (3 atoms, 5,175 k-points, 6 steps): 20 s on 16 vCPUs (Intel Xeon).", "r²SCAN single point with band energies (3 atoms, 1,134 k-points, bands at 336 k-points): 18 s on 4 vCPUs (Intel Xeon).", "r²SCAN single point with density of states (3 atoms, 3,380 k-points): 28 s on 4 vCPUs (Intel Xeon).", "r²SCAN+SOC single point with density of states (3 atoms, 3,380 k-points): 17 s on 16 vCPUs (Intel Xeon).", "Together these used 24 vCPU-minutes."]}}